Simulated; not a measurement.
{"formula": "CsSr2YBr8", "space_group": "P2/m", "property": "refractive index and optical absorption", "method": {"name": "r²SCAN+rVV10 by independent particles, moved to HSE06's gap, without excitons, local fields, phonons or spin–orbit coupling", "program": "dft", "known_error": "In our tests on 54 crystals with direct gaps over 1.2 eV, it missed the refractive index measured below the gap by 3% on average, while Abbe numbers were about a quarter too high, and absorption near the edge was often only half the measured."}, "notes": ["The onsets rest on HSE06's gap, which is too narrow in such halides, and leave out excitons, which lower a real edge and so take back part of that error. In our tests on five, that gap lay from 1.5 eV under the measured edge of absorption to 0.3 above it.", "Coordinates of k are in the reciprocal axes of the conventional cell.", "The remaining notes are on the crystal's structure and ground state.", "The gap of a halide in r²SCAN+rVV10 is typically 25 to 35% too narrow, by our tests."], "values": {"refractive_index_at_long_wavelengths": 1.74, "electronic_permittivity": 3.02, "refractive_index_at_589_nm": 1.77, "refractive_index_at_589_nm_by_polarisation": {"at 25° from c": 1.75, "at 25° from a": 1.78, "along b": 1.78}, "birefringence_at_long_wavelengths": 0.033, "birefringence_at_589_nm": 0.035, "abbe_number": 31, "onset_of_direct_absorption_at_1_per_μm_eV": 5.25, "onset_above_band_gap_eV": 0.47, "onset_of_direct_absorption_at_10_per_μm_eV": 5.62, "direct_absorption_at_589_nm_per_μm": 0, "efficiency_of_an_ideal_solar_cell_0.5_μm_thick_by_direct_absorption_percent": 0.0}, "structure": {"cell": {"a": 6.891, "b": 9.57, "c": 6.957, "beta": 89.98}, "sites": [["Cs", "1a", 0, 0, 0], ["Sr", "2l", 0.5, 0.2514, 0.5], ["Y", "1b", 0, 0.5, 0], ["Br", "2m", 0.2529, 0, 0.5832], ["Br", "2n", 0.2404, 0.5, 0.6624], ["Br", "4o", 0.2484, 0.298, 0.1456]], "relaxed_in": "r²SCAN+rVV10", "starting_structure": "a calculated one from the Alexandria database"}, "ground_state": {"method": "r²SCAN+rVV10", "program": "dft", "energy_above_hull_meV_per_atom": 97, "magnetic_order": "none"}, "notes_on_the_results": {"notes": ["Every transition is moved up by 0.73 eV, which makes the least direct gap 4.80 eV, as in HSE06. That is also its band gap, to within 0.02 eV.", "The transition across r²SCAN+rVV10's least direct gap, at the zone-boundary point k = (0, 0.5, 0), is forbidden or nearly so: its Kane energy 2|p|²/m is under 0.01 eV. The first transition at that point whose mean Kane energy is 1 eV or more lies 0.91 eV higher.", "Direct absorption that is under 1 per μm, but can still matter in a thick piece, begins at the least direct gap of 4.80 eV.", "Some polarisation reaches 1 per μm at 5.23 eV, and at 5.53 eV all of them do, a spread of 0.31 eV. The first polarisation lies along b and the last at 41° from a, 90° apart. In between, the strongest absorption falls back to 0.85 per μm, at 5.34 eV.", "Up to 12 eV, the mean ε₂, smoothed by 0.1 eV, has peaks of 2.5 at 5.9 eV, 2.4 at 6.5 eV and 4.5 at 8.4 eV."]}, "run_times": {"this_property": ["HSE06 single point with band energies (12 atoms, 12 k-points, bands at 6 k-points): 16 s on 16 vCPUs (Intel Xeon).", "r²SCAN+rVV10 single point with independent-particle optics (12 atoms, 36 k-points, 18-point k-mesh for the optics, 141 bands, k·p interpolation between the k-points): 1.9 min on 4 vCPUs (Intel Xeon).", "r²SCAN+rVV10 single point with independent-particle optics (12 atoms, 36 k-points, 1 k-point for the optics, 51 empty bands): 59 s on 4 vCPUs (Intel Xeon).", "Together these used 16 vCPU-minutes."]}}